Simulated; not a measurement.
{"formula": "Sr(SCN)2", "space_group": "C2/c", "property": "point defect", "of": {"defect": "interstitial H"}, "method": {"name": "HSE06 supercell at one k-point, with the atoms held where r²SCAN left them after a search in PBEsol, and corrected for its size", "program": "VASP 6.6.1, with our DFT code for the band gap and the permittivities, and pydefect 0.10.1 for the correction"}, "notes": ["Charges from +1 to −1 were calculated, in a supercell of 56 atoms whose images lie 10.5 Å apart. There, at one mean-value k-point, away from Γ, VASP relaxed eleven defect structures with PBEsol, and then, with r²SCAN, the best at each charge that the defect held. A relaxation stops, often at its first step in the second functional, once it is predicted to gain under 4 meV more in the first or 8 meV in the second, and that gain is counted. One that runs out of steps may have up to 50 meV left. The size correction (after Kumagai and Oba) uses a static permittivity of 5.4 to 6.9 by axis.", "Only its likeliest places were calculated, so a lower one may have been missed. Only the nearest neighbours are listed, so longer bonds may be left out.", "The remaining notes are on the crystal's structure and ground state.", "The gap in r²SCAN is typically 20 to 30% too narrow, by our tests."], "caution": "Some of these results are doubtful; see the notes after them.", "structure": {"cell": {"a": 10.012, "b": 6.613, "c": 8.127, "beta": 90.42}, "sites": [["Sr", "4e", 0, 0.095, 0.25], ["C", "8f", 0.1182, 0.3594, 0.8957], ["N", "8f", 0.0592, 0.2187, 0.9467], ["S", "8f", 0.2012, 0.4502, 0.3228]], "relaxed_in": "r²SCAN", "starting_structure": "a measured one from the Crystallography Open Database"}, "values": {"host_band_gap_eV": 5.01, "stable_charges": [1, 0, -1], "transition_levels": [{"charges": "+1/0", "above_valence_band_eV": 2.39, "below_conduction_band_eV": 2.62}, {"charges": "0/-1", "above_valence_band_eV": 2.49, "below_conduction_band_eV": 2.52}]}, "ground_state": {"method": "r²SCAN", "program": "our DFT code", "energy_above_hull_meV_per_atom": 144, "magnetic_order": "none"}, "notes_on_the_results": {"notes": ["VASP then ran HSE06 on four of the defect's structures and on the perfect cell, with the atoms held. Those are the states that were stable in r²SCAN or might become so, and the hybrid hasn't tested any other charge. The valence-band top is the perfect cell's highest level, moved by r²SCAN's step from its k-point to the true top, and the gap of 5.0 eV is HSE06's by our DFT code.", "As the Fermi level rises through the gap, the defect's charge goes from +1 to 0, then −1. (+1/0) lies 2.39 eV above the valence-band top and 2.62 eV below the conduction-band bottom. (0/−1) lies 2.49 eV above the valence-band top and 2.52 eV below the conduction-band bottom.", "Counting from the valence-band top, the study from r²SCAN's energies, in the same gap, has (+1/0) at 2.30 eV; (0/−1) at 2.58 eV.", "At a charge of +1, it has 1 N at 1.03 Å. At a charge of 0, with one unpaired electron and 67% of the atoms' spin on one C, it has 1 N at 1.03 Å. At a charge of −1, it has 1 N at 1.02 Å, and one C atom has moved 1.2 Å towards it.", "At a charge of 0, HSE06 leaves a force of 0.8 eV/Å, net of any in the perfect cell, on an atom, so that state might gain up to some tenths of an eV by relaxing.", "In r²SCAN the lowest state at a charge of −1 came from the proton's own structure, and lies 0.07 eV below the best from the other starting structures. From +1 to that state the H stays bonded to N, and the highest filled orbital then has its largest share, 61%, on one N.", "The charge 0 is stable by only 0.05 eV, which is within this method's error, so it may not be stable at all. HSE06 often makes so wide a gap too narrow, by a few tenths of an eV or, in the widest, by over 2 eV, so levels may lie further from one edge or both than is given, and one just inside the true gap may be missed."], "on_the_method": {"known_error": "This sort of defect wasn't checked systematically, but donors' levels deeper than 0.1 eV were 0.3 eV from measured ones on average, and anion vacancies' 0.5 eV."}}, "run_times": {"this_property": ["Our DFT code, r²SCAN single point (14 atoms, 45 k-points): 9 s on 4 vCPUs (AMD EPYC).", "Our DFT code, HSE06 single point with band energies (14 atoms, 24 k-points, bands at 8 k-points): 95 s on 16 vCPUs (AMD EPYC).", "Our DFT code, r²SCAN single point with band energies (14 atoms, 75 k-points, bands at 4 k-points): 10 s on 4 vCPUs (AMD EPYC).", "Our DFT code, r²SCAN DFPT Γ-point phonons, permittivity and Born charges with their ground state (14 atoms, 45 k-points, further k-points of its own for the field's response): 19 s on 16 vCPUs (AMD EPYC).", "pydefect, finite-size charge corrections, 15 runs: 1 to 3 s each on 4 vCPUs, summing to 31 s.", "Its runs, timed or not, include those on the perfect crystal, and the semilocal search for the defect's structures."]}}